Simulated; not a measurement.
{"formula": "PdCu3", "space_group": "Pm-3m", "property": "relaxed structure and ground state", "method": {"name": "vdW-DF2", "program": "VASP 6.6.1", "in_general": "The crystal is relaxed with density functional theory in VASP, a plane-wave PAW code, using vdW-DF2, a nonlocal van der Waals functional, with spin. DFT starts from a learned potential's guess (PET-MAD or PET-OMat) where that lies near the starting structure, and from the starting structure too where the guess goes far. A few collinear magnetic orders are tried wherever a moment survives, and the relaxation keeps the starting symmetry unless such an order lowers it. All this is at 0 K, for perfectly ordered crystals, without zero-point energy, spin–orbit coupling or a Hubbard U. VASP gives the energies, forces and stresses, and our own optimiser moves the atoms and the cell, with the stress corrected for the finite cutoff."}, "structure": {"cell": {"a": 3.85}, "sites": [["Pd", "1a", 0, 0, 0], ["Cu", "3c", 0, 0.5, 0.5]], "relaxed_in": "vdW-DF2", "starting_structure": "a measured one from the Crystallography Open Database", "before_relaxation": {"space_group": "Pm-3m", "cell": {"a": 3.69}, "sites": [["Pd", "1a", 0, 0, 0], ["Cu", "3c", 0, 0.5, 0.5]]}}, "values": {"volume_Å3_per_atom": 14.26, "density_g_per_cm3": 8.65, "formation_energy_eV_per_atom": -0.102, "band_gap_eV": 0.0, "magnetic_order": "none"}, "measured": ["Measured at an unlisted temperature: a = 3.690 Å (Wyckoff, The Structure of Crystals, second edition, 1931; COD 5910109). Cells that old were often given in kX units, and so may be 0.2% too short. The relaxed volume is 13.6% larger."], "notes_on_the_results": {"notes": ["Relaxed PdCu₃: space group Pm-3m, 4 atoms in the primitive cell, 14.26 Å³ per atom, 8.65 g/cm³", "Neighbours: Pd has 12 Cu at 2.72 Å [cuboctahedron]. Cu has 4 Pd at 2.72 Å and 8 Cu at 2.72 Å [cuboctahedron]. The shortest Pd–Pd distance is 3.85 Å.", "Formation energy: −0.102 eV per atom, from fcc Pd (space group Fm-3m, ferromagnetic in vdW-DF2, unlike the real metal) and fcc Cu (space group Fm-3m).", "Magnetism: no moments. No lower state came from starting with parallel spins.", "Band gap (vdW-DF2): none, so it is a metal. The density of states at the Fermi level, averaged over about 0.1 eV, is 0.39 per eV per atom."]}, "run_times": {"this_calculation": ["VASP, vdW-DF2 single point, 3 runs (4 atoms, light settings): from 14 s (500 k-points) to 27 s (500 k-points, spin-polarised) on 16 vCPUs (Intel Xeon), summing to 58 s.", "The learned potential PET-OMat, finite-difference Hessian to precondition DFT's relaxation, 2 runs (4 atoms): 4 to 5 s each on 4 vCPUs (AMD EPYC).", "VASP, vdW-DF2 relaxation, 2 runs (4 atoms): 46 s (500 k-points, 4 steps) and 1.8 min (2,048 k-points, 3 steps) on 16 vCPUs.", "VASP, vdW-DF2 single point with band energies (4 atoms, 686 k-points, bands at 85 k-points): 26 s on 16 vCPUs (AMD EPYC).", "Together these used 63 vCPU-minutes."]}}